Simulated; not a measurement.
{"formula": "BaTiSi3O9", "space_group": "P-6c2", "property": "relaxed structure and ground state", "method": {"name": "LAK", "program": "VASP 6.6.1", "in_general": "The crystal is relaxed with density functional theory in VASP, a plane-wave PAW code, using LAK, a meta-GGA functional, with spin. DFT starts from a learned potential's guess (PET-MAD or PET-OMat) where that lies near the starting structure, and from the starting structure too where the guess goes far. A few collinear magnetic orders are tried wherever a moment survives, and the relaxation keeps the starting symmetry unless such an order lowers it. All this is at 0 K, for perfectly ordered crystals, without zero-point energy, spin–orbit coupling, a Hubbard U or long-range dispersion forces. VASP gives the energies, forces and stresses, and our own optimiser moves the atoms and the cell, with the stress corrected for the finite cutoff."}, "structure": {"cell": {"a": 6.678, "c": 9.805}, "sites": [["Ba", "2a", 0, 0, 0], ["Ti", "2c", "1/3", "2/3", 0], ["Si", "6k", 0.4488, 0.0455, 0.25], ["O", "6k", 0.4133, 0.2725, 0.25], ["O", "12l", 0.0957, 0.4214, 0.1135]], "relaxed_in": "LAK", "starting_structure": "a measured one from the Crystallography Open Database", "before_relaxation": {"space_group": "P-6c2", "cell": {"a": 6.641, "c": 9.759}, "sites": [["Ba", "2a", 0, 0, 0], ["Ti", "2c", "1/3", "2/3", 0], ["Si", "6k", 0.4484, 0.0439, 0.25], ["O", "6k", 0.4132, 0.2726, 0.25], ["O", "12l", 0.0969, 0.4213, 0.1128]]}}, "values": {"volume_Å3_per_atom": 13.52, "density_g_per_cm3": 3.63, "formation_energy_eV_per_atom": -3.21, "band_gap_eV": 3.69, "least_direct_gap_eV": 3.7, "magnetic_order": "none"}, "measured": ["Measured at an unlisted temperature: a = 6.641 Å and c = 9.759 Å (Fischer, Zeitschrift für Kristallographie 129, 222, 1969; COD 9008168). The relaxed volume is 1.6% larger. In the measured cell, the relaxed fractional coordinates put every atom within 0.02 Å of its measured place."], "notes_on_the_results": {"notes": ["Relaxed BaTiSi₃O₉: space group P-6c2, 28 atoms in the primitive cell, 13.52 Å³ per atom, 3.63 g/cm³", "Neighbours: Ba has 12 O (6 at 2.79 and 6 at 3.45 Å). Ti has 6 O at 1.96 Å [TiO₆ octahedron]. Si has 4 O (2 at 1.61, 1 at 1.64 and 1 at 1.65 Å) [SiO₄ tetrahedron, angles 106 to 113°]. O1 has 2 Si at 1.64 and 1.65 Å (132° apart) and 2 Ba at 3.45 Å. O2 has 1 Si at 1.61 Å, 1 Ti at 1.96 Å (Si–O–Ti 137°) and 1 Ba at 2.79 Å. The shortest Si–Si distance is 3.01 Å, Ti–Si 3.32 Å, Ba–Si 3.76 Å and Ba–Ti 3.86 Å.", "Formation energy: −3.210 eV per atom, from bcc Ba (space group Im-3m), ω-Ti (space group P6/mmm, ferrimagnetic in LAK, unlike the real metal; LAK puts this form 16 meV per atom lower than hcp Ti), Si (space group Fd-3m) and O₂ molecules.", "Magnetism: no moments survive from a start with parallel spins.", "Band gap (LAK): 3.69 eV, indirect, from M to Γ. The least direct gap is 3.70 eV, at M."]}, "run_times": {"this_calculation": ["VASP, LAK single point, 2 runs (28 atoms): 7.5 min (75 k-points) and 8.6 min (18 k-points, spin-polarised, light settings) on 4 vCPUs (AMD EPYC).", "The learned potential PET-OMat, finite-difference Hessian to precondition DFT's relaxation (28 atoms): 12 s on 4 vCPUs (AMD EPYC).", "VASP, LAK relaxation (28 atoms, 18 k-points, 3 steps): 11 min on 4 vCPUs (AMD EPYC).", "VASP, LAK single point with band energies (28 atoms, 48 k-points, bands at 45 k-points): 9.5 min on 16 vCPUs (AMD EPYC).", "Together these used 4.4 vCPU-hours."]}}